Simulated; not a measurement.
{"formula": "Ca2MnWO6", "space_group": "P2_1/c", "property": "phonon spectrum", "method": {"name": "harmonic phonons by finite displacements in r²SCAN+U", "program": "The DFT code for the forces and phonopy 4.13 for the interpolation, with our own scripts for the force constants and sums", "known_error": "In our tests of r²SCAN on magnetic insulators, mostly with a U, the highest optical frequency at Γ, without any longitudinal shift, was typically 1% from the measured one and at worst 35% (17 crystals), and the entropy, which lacks the spins' part, up to 22% too low (4)."}, "notes": ["The force constants are from frozen waves at 8 distinct wavevectors, on a superlattice that is at least 10 Å across.", "The LO–TO splitting is from Born charges and ε∞ found by perturbation theory with PBEsol+U, on the crystal as relaxed in PBEsol+U, with a U of 3.9 eV on Mn and 6.2 eV on W, so the longitudinal modes and the highest frequency are less sure than the rest.", "The sums over the modes are given whether or not the crystal survives to each temperature, and leave out anharmonicity, thermal expansion and the spins' part.", "An instability between the calculated wavevectors could be missed, as could a weak one to a uniform strain.", "The Debye temperature is that of a Debye spectrum with the same mean frequency, and can lie far from the usual one, which rests on the sound waves.", "The dispersion's lines are in the reciprocal axes of the conventional cell, and run from Γ up to the wave that doubles the primitive cell. A point with * is interpolated, which is least sure for the lowest branches, and can make a real mode imaginary. At ζ = 0 the longitudinal modes have their shift for that direction.", "Wavevectors q are in the reciprocal axes of the conventional cell.", "The values leave out spin–orbit coupling.", "The remaining notes are on the crystal's structure and ground state.", "In our tests on oxides of divalent Mn or Ni, the gap in r²SCAN with a U was mostly too narrow, by up to 1.8 eV.", "r²SCAN+U can choose the wrong magnetic order, or give one to a crystal that really has none."], "caution": "The crystal's structure or ground state is in some doubt; see the notes after the results.", "structure": {"cell": {"a": 5.446, "b": 5.668, "c": 9.487, "beta": 124.69}, "sites": [["Ca", "4e", 0.2319, 0.0572, 0.7468], ["Mn", "2a", 0, 0, 0], ["W", "2d", 0.5, 0, 0.5], ["O", "4e", 0.1656, 0.1862, 0.4521], ["O", "4e", 0.2611, 0.7186, 0.4415], ["O", "4e", 0.3673, 0.0386, 0.2651]], "relaxed_in": "r²SCAN+U (U = 1.7 eV on Mn and 3 eV on W)", "starting_structure": "a calculated one from the Materials Project"}, "values": {"has_imaginary_modes": false, "highest_frequency_cm-1": 801, "optical_frequencies_at_gamma_cm-1": [81, 97, 126, 136, 142, 148, 149, 159, 159, 161, 183, 186, 191, 198, 199, 200, 204, 212, 218, 218, 230, 237, 258, 258, 260, 264, 274, 288, 293, 302, 307, 316, 326, 328, 345, 354, 402, 408, 424, 427, 451, 451, 464, 467, 481, 558, 564, 570, 577, 581, 585, 585, 591, 606, 698, 793, 799], "frequencies_at_zone_boundary_cm-1": {"q = (0, 0, 1/2)": [65, 65, 74, 74, 114, 114, 124, 124, 154, 154, 172, 172, 177, 177, 186, 186, 194, 194, 201, 201, 217, 217, 233, 233, 247, 247, 255, 255, 278, 278, 292, 292, 308, 308, 325, 325, 354, 354, 383, 383, 434, 434, 450, 450, 461, 461, 469, 469, 564, 564, 577, 577, 582, 582, 593, 593, 717, 717, 798, 798], "q = (0, 1/2, 1/2)": [78, 78, 93, 93, 104, 104, 120, 120, 135, 135, 152, 152, 191, 191, 194, 194, 197, 197, 206, 206, 217, 217, 241, 241, 258, 258, 265, 265, 281, 281, 298, 298, 306, 306, 334, 334, 342, 342, 372, 372, 428, 428, 447, 447, 452, 452, 489, 489, 536, 536, 553, 553, 604, 604, 615, 615, 725, 725, 798, 798], "q = (1/2, 1/2, 1/2)": [80, 80, 84, 84, 120, 120, 134, 134, 138, 138, 139, 139, 156, 156, 181, 181, 184, 184, 193, 193, 205, 205, 233, 233, 248, 248, 265, 265, 274, 274, 308, 308, 309, 309, 340, 340, 387, 387, 404, 404, 406, 406, 439, 439, 458, 458, 484, 484, 572, 572, 578, 578, 586, 586, 608, 608, 698, 698, 793, 793], "q = (0, 1/2, 0)": [81, 81, 92, 92, 110, 110, 130, 130, 151, 151, 155, 155, 166, 166, 173, 173, 187, 187, 212, 212, 220, 220, 235, 235, 258, 258, 273, 273, 273, 273, 293, 293, 323, 323, 339, 339, 355, 355, 371, 371, 426, 426, 436, 436, 470, 470, 477, 477, 552, 552, 569, 569, 591, 591, 613, 613, 718, 718, 797, 797], "q = (1/2, 0, 0)": [85, 87, 93, 104, 106, 110, 111, 117, 120, 127, 147, 167, 168, 177, 187, 193, 194, 194, 205, 208, 222, 229, 230, 250, 250, 255, 260, 263, 265, 278, 285, 295, 313, 315, 322, 325, 353, 359, 368, 370, 418, 423, 444, 444, 455, 464, 495, 497, 529, 547, 552, 553, 598, 604, 612, 619, 717, 723, 800, 800], "q = (1/2, 0, 1/2)": [88, 88, 89, 89, 107, 107, 130, 130, 131, 131, 145, 145, 167, 167, 188, 188, 194, 194, 218, 218, 230, 230, 241, 241, 245, 245, 247, 247, 280, 280, 298, 298, 306, 306, 322, 322, 358, 358, 384, 384, 423, 423, 435, 435, 472, 472, 480, 480, 541, 541, 587, 587, 593, 593, 603, 603, 714, 714, 799, 799], "q = (1/2, 1/2, 0)": [95, 95, 99, 99, 107, 107, 127, 127, 133, 133, 138, 138, 159, 159, 175, 175, 185, 185, 205, 205, 218, 218, 224, 224, 253, 253, 267, 267, 280, 280, 316, 316, 319, 319, 338, 338, 376, 376, 394, 394, 412, 412, 433, 433, 464, 464, 477, 477, 557, 557, 582, 582, 590, 590, 610, 610, 704, 704, 795, 795]}, "dispersion_cm-1": {"(ζ, 0, 0)": {"ζ = 0": [0, 0, 0, 81, 98, 126, 136, 143, 149, 150, 159, 159, 161, 183, 186, 197, 199, 200, 203, 212, 218, 218, 230, 237, 248, 258, 258, 260, 264, 279, 288, 293, 305, 307, 316, 328, 329, 348, 402, 408, 423, 427, 451, 451, 464, 467, 471, 481, 561, 564, 570, 578, 581, 585, 585, 606, 698, 723, 793, 799], "ζ = 1/4*": [59, 67, 86, 98, 105, 113, 123, 125, 143, 143, 152, 157, 170, 174, 178, 186, 191, 196, 208, 216, 220, 233, 235, 242, 251, 256, 257, 260, 262, 279, 298, 300, 304, 306, 317, 323, 345, 359, 383, 391, 418, 421, 441, 447, 465, 469, 483, 485, 539, 556, 562, 577, 588, 596, 598, 603, 711, 725, 794, 800], "ζ = 1/2": [85, 87, 93, 104, 106, 110, 111, 117, 120, 127, 147, 167, 168, 177, 187, 193, 194, 194, 205, 208, 222, 229, 230, 250, 250, 255, 260, 263, 265, 278, 285, 295, 313, 315, 322, 325, 353, 359, 368, 370, 418, 423, 444, 444, 455, 464, 495, 497, 529, 547, 552, 553, 598, 604, 612, 619, 717, 723, 800, 800]}, "(0, ζ, 0)": {"ζ = 0": [0, 0, 0, 81, 97, 126, 139, 142, 148, 149, 159, 161, 163, 186, 191, 195, 198, 199, 201, 204, 212, 218, 218, 237, 247, 258, 258, 260, 268, 274, 292, 293, 302, 316, 319, 326, 345, 354, 387, 408, 424, 427, 440, 451, 463, 464, 467, 481, 558, 570, 577, 581, 585, 585, 591, 606, 698, 721, 793, 799], "ζ = 1/4*": [47, 55, 86, 90, 102, 118, 132, 135, 146, 151, 154, 160, 161, 171, 182, 186, 187, 203, 207, 209, 212, 217, 226, 242, 248, 252, 269, 271, 273, 273, 292, 301, 309, 315, 330, 333, 348, 358, 378, 390, 420, 429, 437, 447, 465, 469, 471, 480, 557, 561, 563, 575, 583, 592, 607, 612, 704, 722, 794, 799], "ζ = 1/2": [81, 81, 92, 92, 110, 110, 130, 130, 151, 151, 155, 155, 166, 166, 173, 173, 187, 187, 212, 212, 220, 220, 235, 235, 258, 258, 273, 273, 273, 273, 293, 293, 323, 323, 339, 339, 355, 355, 371, 371, 426, 426, 436, 436, 470, 470, 477, 477, 552, 552, 569, 569, 591, 591, 613, 613, 718, 718, 797, 797]}, "(0, 0, ζ)": {"ζ = 0": [0, 0, 0, 81, 101, 126, 136, 145, 149, 159, 159, 161, 167, 183, 186, 195, 199, 200, 201, 212, 218, 218, 230, 235, 251, 258, 258, 260, 264, 274, 288, 293, 303, 307, 316, 328, 337, 354, 402, 408, 421, 427, 445, 451, 451, 464, 467, 481, 564, 565, 570, 581, 583, 585, 585, 606, 698, 722, 793, 799], "ζ = 1/4*": [36, 40, 65, 79, 95, 122, 132, 135, 146, 157, 166, 176, 178, 181, 184, 187, 194, 194, 202, 205, 217, 219, 228, 245, 247, 251, 253, 258, 269, 280, 287, 301, 301, 312, 314, 333, 336, 356, 394, 395, 429, 431, 446, 451, 457, 463, 465, 478, 564, 565, 572, 580, 582, 585, 586, 602, 705, 722, 795, 799], "ζ = 1/2": [65, 65, 74, 74, 114, 114, 124, 124, 154, 154, 172, 172, 177, 177, 186, 186, 194, 194, 201, 201, 217, 217, 233, 233, 247, 247, 255, 255, 278, 278, 292, 292, 308, 308, 325, 325, 354, 354, 383, 383, 434, 434, 450, 450, 461, 461, 469, 469, 564, 564, 577, 577, 582, 582, 593, 593, 717, 717, 798, 798]}}, "density_of_states": {"bin_width_cm-1": 50, "percent_of_modes": [0, 6, 11, 12, 12, 11, 9, 6, 7, 7, 1, 9, 3, 0, 3, 3, 0]}, "mean_frequency_cm-1": 334, "mean_frequency_by_element_cm-1": {"Ca": 210, "Mn": 197, "W": 189, "O": 422}, "debye_temperature_of_the_mean_frequency_K": 640, "widest_gap_cm-1": 79, "branch_groups": [{"branches": 48, "range_cm-1": [0, 497], "kinetic_energy_percent": {"O": 51, "Ca": 25, "Mn": 12, "W": 12}}, {"branches": 8, "range_cm-1": [529, 619], "kinetic_energy_percent": {"O": 97}}, {"branches": 2, "range_cm-1": [698, 728], "kinetic_energy_percent": {"O": 93}}, {"branches": 2, "range_cm-1": [793, 801], "kinetic_energy_percent": {"O": 99}}], "zero_point_energy_meV_per_atom": 62.1, "vibrational_free_energy_meV_per_atom": {"50 K": 62, "100 K": 60, "200 K": 51, "298 K": 34, "600 K": -57, "1000 K": -232}, "vibrational_entropy_J_per_K_mol_atoms": {"50 K": 1.1, "100 K": 4.9, "200 K": 13.4, "298 K": 20.5, "600 K": 35.8, "1000 K": 48.0}, "isochoric_heat_capacity_J_per_K_mol_atoms": {"50 K": 2.9, "100 K": 8.5, "200 K": 16.0, "298 K": 19.7, "600 K": 23.3, "1000 K": 24.3}, "isochoric_specific_heat_at_298_K_J_per_g_K": 0.474, "mean_on_site_force_constant_N_per_m": {"Ca": 123, "Mn": 142, "W": 611, "O": 200}, "rms_displacement_along_one_axis_at_298_K_Å": {"Ca": 0.086, "Mn": 0.075, "W": 0.059, "O": 0.086}, "rms_displacement_along_one_axis_at_0_K_Å": {"Ca": 0.049, "Mn": 0.042, "W": 0.027, "O": 0.057}, "rms_displacement_by_axis_at_298_K_Å": {"Ca": {"a": 0.086, "b": 0.081, "c": 0.091}, "Mn": {"a": 0.077, "b": 0.074, "c": 0.073}, "W": {"a": 0.06, "b": 0.058, "c": 0.059}, "O": {"a": 0.085, "b": 0.084, "c": 0.087}}}, "ground_state": {"method": "r²SCAN+U", "program": "dft", "energy_above_hull_meV_per_atom": 0, "magnetic_order": "antiferromagnetic"}, "notes_on_the_results": {"notes": ["The optical frequencies at Γ are without the shift of the longitudinal modes, which takes none above the highest.", "The zone's boundary is listed only where a wave doubles the cell. The softest mode there has 51% of its kinetic energy on W, 21% on O, 16% on Ca and 11% on Mn, and moves the atoms mostly along a.", "The forces are those of its calculated antiferromagnetic order at 0 K.", "The remaining notes are on the crystal's structure and ground state.", "Learned potentials relaxed some other structures of this formula and put them higher, and DFT didn't calculate them, so one may still be lower."]}, "run_times": {"this_property": ["r²SCAN+U single point, 146 runs (spin-polarised): from 47 s (40 atoms, 64 k-points) to 5.3 min (80 atoms, 32 k-points) on 16 vCPUs (AMD EPYC), summing to 6.1 h.", "PBEsol+U single point, 2 runs (40 atoms, spin-polarised): 15 s (24 k-points) and 38 s (96 k-points) on 16 vCPUs (AMD EPYC).", "PBEsol+U relaxation (40 atoms, 24 k-points, spin-polarised, 5 steps): 23 s on 16 vCPUs (AMD EPYC).", "PBEsol+U single point with band energies, 3 runs (40 atoms, 96 k-points, spin-polarised): from 37 s (bands at 10 k-points) to 84 s (bands at 61 k-points) on 16 vCPUs (AMD EPYC), summing to 2.8 min.", "PBEsol+U DFPT permittivity and Born charges with their ground state (40 atoms, 32 k-points, 128-point k-mesh for the field's response in a reduced basis, spin-polarised): 16 min on 16 vCPUs (AMD EPYC).", "phonopy, phonon spectrum and thermal properties from given force constants (20 atoms): 6 s on 4 vCPUs (AMD EPYC).", "phonopy, phonon density of states from given force constants (20 atoms): 3 s on 4 vCPUs (AMD EPYC).", "phonopy, phonon dispersion from given force constants (20 atoms): 2 s on 4 vCPUs (AMD EPYC).", "Together these used 103 vCPU-hours."]}}